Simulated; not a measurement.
{"series": "Ions by the loss of NH3 from Zn(NH3)X2, in the gas", "what_changes": "the ligand X", "about": "These values are gathered from the members' own records, and the series may have further members that aren't given here. A pair of members is compared in the methods that have both. The methods disagree on it if two put it in opposite orders, each by more than any stated margin, and it's otherwise too close to tell if one is within that margin. Signs are counted likewise. A percentage is null where the mean size is within the margin. Agreement between methods doesn't show that they're right.", "quantities": [{"quantity": "the threshold at 0 K of dissociative ionisation, in eV", "methods_and_checks": ["A threshold is the least energy that an electron has to bring for the parts at rest, with no barrier or resonance calculated, and a negative one means that the step gives out energy. Single points in PySCF, in a triple-zeta basis with diffuse functions (quadruple zeta for CCSD(T)), on ωB97X-D3(BJ) structures, with a shared spin–orbit shift and, unless the value is vertical, zero-point energy. A member may never have been made. Each ion has the lowest form that any start reached. Other isomers weren't searched for, and may lie lower. The check that follows covers only the members that are marked as within it. On 16 measured thresholds of dissociative ionisation (of halomethanes, three hydrides and three carbonyls), ωB97M-V is off by a mean of 0.25 eV (2.1%), which passes the limit of 3% that was set beforehand, as do its trends."], "members": [{"member": "e⁻ + ZnMe2(NH3) → ZnMe2⁺ + NH3 + 2 e⁻ (X = Me)", "ωB97M-V": 9.3, "PBE0-D3(BJ)": 9.07, "r²SCAN-D4": 9.03, "B2GP-PLYP-D3(BJ)": 9.16, "CCSD(T)": 9.3}, {"member": "e⁻ + ZnEt2(NH3) → ZnEt2⁺ + NH3 + 2 e⁻ (X = Et)", "ωB97M-V": 8.52, "PBE0-D3(BJ)": 8.23, "r²SCAN-D4": 8.15, "B2GP-PLYP-D3(BJ)": 8.39, "CCSD(T)": 8.56}, {"member": "e⁻ + ZnCl2(NH3) → ZnCl2⁺ + NH3 + 2 e⁻ (X = Cl)", "ωB97M-V": 12.58, "PBE0-D3(BJ)": 12.3, "r²SCAN-D4": 12.13, "B2GP-PLYP-D3(BJ)": 12.55, "CCSD(T)": 12.62}], "agreement": {"margin": 0.05, "all methods": {"on_each_member's_sign": {"agree": 3, "disagree": 0}, "on_each_pair's_order": {"agree": 3, "disagree": 0}}, "PBE0-D3(BJ) against ωB97M-V": {"on_each_member's_sign": {"agree": 3, "disagree": 0}, "on_each_pair's_order": {"agree": 3, "disagree": 0}, "mean_difference": -0.267, "mean_absolute_difference_as_percent_of_the_mean_size": 2.6, "mean_absolute_difference_in_changes_between_members_as_percent_of_their_mean_size": 1.5}, "r²SCAN-D4 against ωB97M-V": {"on_each_member's_sign": {"agree": 3, "disagree": 0}, "on_each_pair's_order": {"agree": 3, "disagree": 0}, "mean_difference": -0.363, "mean_absolute_difference_as_percent_of_the_mean_size": 3.6, "mean_absolute_difference_in_changes_between_members_as_percent_of_their_mean_size": 4.4}, "B2GP-PLYP-D3(BJ) against ωB97M-V": {"on_each_member's_sign": {"agree": 3, "disagree": 0}, "on_each_pair's_order": {"agree": 3, "disagree": 0}, "mean_difference": -0.1, "mean_absolute_difference_as_percent_of_the_mean_size": 1.0, "mean_absolute_difference_in_changes_between_members_as_percent_of_their_mean_size": 2.7}, "CCSD(T) against ωB97M-V": {"on_each_member's_sign": {"agree": 3, "disagree": 0}, "on_each_pair's_order": {"agree": 3, "disagree": 0}, "mean_difference": 0.0267, "mean_absolute_difference_as_percent_of_the_mean_size": 0.3, "mean_absolute_difference_in_changes_between_members_as_percent_of_their_mean_size": 1.0}}}]}